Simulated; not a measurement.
{"formula": "BaCo2Ga2", "space_group": "Fddd", "property": "plasma frequency and Fermi velocity", "method": {"name": "r²SCAN", "program": "The DFT code and BoltzTraP2 26.3.1", "known_error": "In our tests on 28 metals, its plasma frequencies missed the measured ones by 13% in the median and were mostly too high, most of all in the magnets Fe and FeSn, at 1.7 and 2.6 times the measured."}, "notes": ["BoltzTraP2 interpolated the bands from 475 irreducible k-points. The sums over the Fermi surface are at 300 K, without spin–orbit coupling. The plasma frequency is Drude's, unscreened. All electrons are taken to have one mean free path λ, which isn't calculated. Correlations that make electrons heavier are left out.", "These are the figures of the magnetic order that is given, and can change much with that order.", "The remaining notes are on the crystal's structure and ground state.", "r²SCAN puts the magnetic metals Cr, Fe and Co too low in energy beside many of their compounds, so one that has been made can seem unstable, most of all where that element is among its competing phases.", "r²SCAN can give a metal moments that are too large, or that the real one lacks, and can choose the wrong order."], "caution": "Some of these results are doubtful; see the notes after them.", "structure": {"origin_choice": 2, "cell": {"a": 6.137, "b": 10.593, "c": 12.384}, "sites": [["Ba", "8a", 0.125, 0.125, 0.125], ["Co", "16g", 0.125, 0.125, 0.5081], ["Ga", "16f", 0.125, 0.445, 0.125]], "relaxed_in": "r²SCAN", "starting_structure": "a guess, made by putting other elements into a known structure and scaling its cell"}, "values": {"plasma_frequency_eV": 0.54, "rms_fermi_velocity_1e5_m_per_s": 1.3, "resistivity_times_mean_free_path_1e-16_ohm_m2": 253, "lowest_plasma_frequency_eV": 0.38, "highest_plasma_frequency_eV": 0.67, "resistivity_times_mean_free_path_along_best_axis_1e-16_ohm_m2": 170, "resistivity_times_mean_free_path_along_worst_axis_1e-16_ohm_m2": 487}, "ground_state": {"method": "r²SCAN", "program": "dft", "energy_above_hull_meV_per_atom": 248, "magnetic_order": "antiferromagnetic"}, "notes_on_the_results": {"notes": ["The plasma frequency is 0.67 eV along c, 0.52 along b and 0.38 along a, with a root mean square of 0.54. On their own k-mesh, these sums have 0.13 states per eV and atom at the Fermi level.", "The resistivity times λ is 170 × 10⁻¹⁶ Ω m² along c, 253 along b and 487 along a, with a harmonic mean of 253.", "In this method it has few carriers, whose number rests on a slight overlap of the bands, so these figures are only rough."]}, "run_times": {"this_property": ["r²SCAN single point with band energies, 5 runs (10 atoms, 432 k-points, spin-polarised): from 34 s (bands at 79 k-points) to 79 s (bands at 320 k-points) on 16 vCPUs (AMD EPYC), summing to 5.2 min.", "BoltzTraP2, band interpolation and Boltzmann transport, 3 runs (10 atoms, 10 bands): from 5 s (79 irreducible k-points) to 7 s (475 irreducible k-points) on 4 vCPUs (AMD EPYC), summing to 17 s.", "Together these used 84 vCPU-minutes."]}}